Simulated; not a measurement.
{"formula": "Ba8AuGe2", "space_group": "C2/m", "property": "Bader charges", "method": {"name": "r²SCAN, with Bader's analysis of the density", "program": "our DFT code", "known_error": "In our tests on over 100 crystals, our DFT code's and VASP's mean charges of an element differed by 0.01 e in the median, and by about 0.3 e at most, in perchlorates, where our DFT code's match a calculation with all the electrons."}, "notes": ["Sites are numbered by element in the order of the structure's list, and are given only where an element's atoms differ by 0.05 e or more.", "A Bader charge is not an oxidation state: in a salt it's usually smaller, and in an alloy it also counts how the atoms share the space.", "Our own script averages the atoms' charges, and gives any maximum of the density on a bond between two like atoms of a non-metal or metalloid to those atoms.", "The values leave out spin–orbit coupling."], "caution": "Some of these results are doubtful; see the notes after them.", "values": {"mean_charges_e": null}, "structure": {"cell": {"a": 21.978, "b": 5.475, "c": 7.977, "beta": 102.27}, "sites": [["Ba", "4i", 0.0911, 0, 0.4306], ["Ba", "4i", 0.1671, 0, 0.9659], ["Ba", "4i", 0.2855, 0, 0.672], ["Ba", "4i", 0.4565, 0, 0.1901], ["Au", "2a", 0, 0, 0], ["Ge", "4i", 0.3068, 0, 0.2725]], "relaxed_in": "r²SCAN", "starting_structure": "a calculated one from the Alexandria database"}, "ground_state": {"method": "r²SCAN", "program": "our DFT code", "energy_above_hull_meV_per_atom": 66, "magnetic_order": "ferromagnetic", "kind_of_order_is_decided_in_this_method": false}, "notes_on_the_results": {"notes": ["A run for this analysis departs from the ground state's: a moment differs by 0.73 μB. So one of the two isn't converged, or they are in different states. For that reason its figures, which follow, don't count as the crystal's values.", "Bader charges, in e, as each element's mean: Ba +0.79, Au −2.01 and Ge −2.17.", "Where an element's atoms differ, their charges by site are: Ba1 +0.67, Ba2 +0.98, Ba3 +0.79 and Ba4 +0.73.", "The atoms' regions have mean volumes, in Å³, of: Ba 39.3, Au 53.2 and Ge 50.5.", "The remaining notes are on the crystal's structure and ground state.", "The magnetic order is undecided, since a rougher run with opposed spins, which are slight within the atomic spheres, ended near or below parallel spins and wasn't followed up. DFT often gives a metal weak moments that the real one lacks, so this one's may not be real."]}, "run_times": {"this_property": ["Our DFT code, r²SCAN single point with Bader charges, 2 runs (11 atoms, 200 k-points, spin-polarised): 3.4 to 3.7 min each on 16 vCPUs (AMD EPYC)."]}}